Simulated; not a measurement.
{"formula": "Sr2SnO4", "space_group": "Cmce", "property": "point defect", "of": {"defect": "Sn on Sr's site"}, "method": {"name": "r²SCAN supercell at one k-point, searched from several starting structures in PBEsol, relaxed in VASP, given its energies by single points in our DFT code, corrected for its size, and set against HSE06's band edges", "program": "VASP 6.6.1 for the supercells' structures, with our DFT code for their energies, our DFT code for the band edges and the permittivity, and pydefect 0.10.1 for the correction", "known_error": "This sort of defect wasn't checked systematically, but donors' levels deeper than 0.1 eV were 0.4 eV from measured ones on average, and anion vacancies' 0.6 eV; formation energies were 0.5 eV off for Schottky and Frenkel pairs, nearly all in halides, and a like calculation of neutral oxygen vacancies was 0.8 eV off. All those tests but the oxygen vacancies' had VASP's energies for the supercells, and not our DFT code's. The cells weren't relaxed again in our DFT code, which would usually change the energies only slightly. A capture's relaxation and emission peak are more sensitive to that."}, "notes": ["Charges from +2 to 0 were calculated, in a supercell of 84 atoms whose images lie 11.6 Å apart. There, at one mean-value k-point, away from Γ, VASP relaxed nine defect structures with PBEsol, and then, with r²SCAN, the best at each charge that the defect held. A relaxation stops, often at its first step in the second functional, once it is predicted to gain under 4 meV more in the first or 8 meV in the second, and that gain is counted. One that runs out of steps may have up to 50 meV left. The size correction (after Kumagai and Oba) uses a static permittivity of 11 to 28 by axis.", "Places off the site weren't searched at a charge of +2, and so small an ion may lie lower at one. Only the nearest neighbours are listed, so longer bonds may be left out. HSE06 often makes so wide a gap too narrow, by a few tenths of an eV or, in the widest, by over 2 eV, so levels may lie further from one edge or both than is given, and one just inside the true gap may be missed. The edges' error also passes into the formation energies of charged states, and of those with a shallow or localised carrier.", "The remaining notes are on the crystal's structure and ground state.", "The gap in r²SCAN is typically 20 to 30% too narrow, by our tests."], "caution": "Some of these results are doubtful; see the notes after them.", "structure": {"cell": {"a": 5.719, "b": 12.534, "c": 5.806}, "sites": [["Sr", "8f", 0, 0.1469, 0.4873], ["Sn", "4a", 0, 0, 0], ["O", "8e", 0.25, 0.4834, 0.25], ["O", "8f", 0, 0.1628, 0.0466]], "relaxed_in": "r²SCAN", "starting_structure": "a calculated one from the Materials Project"}, "values": {"host_band_gap_eV": 4.61, "stable_charges": [2, 0], "further_charges_may_be_stable": true, "transition_levels": [{"charges": "+2/0", "above_valence_band_eV": 2.45, "below_conduction_band_eV": 2.16}], "formation_energy_with_fermi_level_at_valence_band_top_eV": {"+2": -3.38, "+1": -0.56, "0": 1.52}, "formation_energy_with_fermi_level_in_mid_gap_eV": 1.23, "growth_for_these_energies": {"favours_the_defect": "most", "chemical_potentials_from_elements_at_0_K_eV": {"Sn": 0.0, "Sr": -2.92}, "in_equilibrium_with": ["elemental Sn", "solid SrSnO₃ from the Materials Project"]}, "opposite_growth": {"chemical_potentials_from_elements_at_0_K_eV": {"Sn": -4.39, "Sr": -4.85}, "in_equilibrium_with": ["O₂ gas at 1000 K and 1 bar", "solid SrO from the Materials Project"], "adds_to_formation_energy_eV": 2.45}, "capture_of_a_carrier": {"charge_before": 1, "captures": "electron", "zero_phonon_line_eV": 2.52, "relaxation_energy_eV": 1.21, "mean_phonon_energy_meV": 50, "huang_rhys_factor": 24.1, "classical_barrier_to_nonradiative_capture_eV": 0.36, "emission_peak_if_radiative_eV": 1.32, "emission_width_at_300_K_eV": 0.67}}, "ground_state": {"method": "r²SCAN", "program": "our DFT code", "energy_above_hull_meV_per_atom": 0, "magnetic_order": "none"}, "notes_on_the_results": {"notes": ["Aligned by the mean electrostatic potential, HSE06's valence-band top lies 0.77 eV below r²SCAN's, and its conduction-band bottom 0.15 eV above r²SCAN's, whose gap is 3.68 eV with the supercell's settings. These values leave out spin–orbit coupling, which hardly changes the ground state's gap. Unless it is said below, a deep level stays put while those edges move, so its depth changes by that edge's shift.", "The formation energies and levels are from single points in our DFT code with r²SCAN, at the same k-point, on the structures that VASP relaxed: the perfect cell's and the defect's at charges of +2, +1 and 0. The elements' energies are our DFT code's too, as the chemical potentials are. The structures, the spins, the orbitals that decide which states count and the relaxation that follows a capture are VASP's. So are r²SCAN's own gap and band edges above.", "The level (+2/0) takes more than one electron at once (negative U), and there the charge +1 lies 0.37 eV higher.", "At a charge of +2, it has 6 O at 2.02 to 2.37 Å, where Sr had 8 O at 2.41 to 2.87 Å (of which 2 O are now 3.32 to 3.60 Å away), and lies 0.4 Å off the site, and one O atom has moved 0.8 Å towards the defect's site. At a charge of 0, it has 4 O at 2.14 to 3.02 Å, where Sr had 8 O at 2.41 to 2.87 Å (of which 4 O are now 3.05 to 3.34 Å away), and lies 0.4 Å off the site.", "At a charge of +1 the defect can capture an electron from the conduction-band bottom, which frees 2.52 eV. The atoms then move, by 3.7 amu^½ Å in mass-weighted distance, and give 1.21 eV to phonons, so the emission peaks at 1.32 eV. Of that relaxation, 0.37 eV is the correction for the cell's size, mostly for the ions' polarisation beyond it. The motion and its forces are only those within the cell. By the forces that set off that motion, the phonons' mean energy is 50 meV, and so the Huang–Rhys factor is 24. That makes the band 0.58 eV wide at half its height in the cold, and 0.67 eV at 300 K. The two states' parabolas cross 0.36 eV up, which is the classical barrier to capture without light. Any error in HSE06's gap passes into these energies. This capture is at the level (+1/0), 2.08 eV above the valence-band top and 2.52 eV below the conduction-band bottom. That isn't among the levels above, since the state at a charge of +1 misses being stable by 0.37 eV where it comes nearest. In that state, with one unpaired electron and 40% of the atoms' spin on one Sn, it has 4 O at 2.09 to 2.62 Å, where Sr had 8 O at 2.41 to 2.87 Å (of which 4 O are now 2.92 to 3.43 Å away), and lies 0.4 Å off the site. Stiff modes rule the phonons' mean energy, so the Huang–Rhys factor is a lower bound. In our tests in GaN, this method's emission peaks were 0.15 to 0.9 eV too low.", "No run was made at a negative charge, since the search stops where PBEsol shows no level of the defect's own for more electrons, so such a state isn't ruled out.", "O₂ is taken as no richer than at 1000 K and 1 bar, and all else is at 0 K. With the Fermi level less than 1.69 eV above the valence-band top its energy is below zero, so it would form until it had pushed the Fermi level back.", "Another form of this crystal is 1 meV per atom lower, so this one may be unstable to a distortion that this supercell can't hold."]}, "run_times": {"this_property": ["Our DFT code, r²SCAN single point, 5 runs: from 7 s (14 atoms, 48 k-points) to 92 s (84 atoms, 1 k-point, charged cell) on 4 vCPUs, summing to 4.2 min.", "Our DFT code, HSE06 single point with band energies (14 atoms, 36 k-points, bands at 1 k-point): 25 s on 16 vCPUs (AMD EPYC).", "Our DFT code, r²SCAN single point with band energies (14 atoms, 90 k-points, bands at 4 k-points): 12 s on 4 vCPUs (AMD EPYC).", "Our DFT code, r²SCAN DFPT Γ-point phonons, permittivity and Born charges with their ground state (14 atoms, 48 k-points, further k-points of its own for the field's response): 28 s on 16 vCPUs (AMD EPYC).", "pydefect, finite-size charge corrections, 7 runs: 2 to 3 s each on 4 vCPUs (AMD EPYC), summing to 16 s.", "Its runs, timed or not, include those on the perfect crystal, and any on an element, but not those behind its hull of competing phases."]}}